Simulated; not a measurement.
{"property": "cleavage", "host": "Mg", "host_structure": "hcp", "plane": "(0 1 -1 2)", "series": ["The cleavage of hcp Mg", "The cleavage of hcp crystals on (0 1 -1 2)"], "definition": "The work of separation is the energy to part the crystal at a cut, per unit area, and so is the sum of the two new faces' energies. The rigid one moves the two sides apart with no atom relaxed, and the traction is its slope with the opening. The cut is the one with the lowest relaxed work that was found in the plane's own cell, and the lowest work also counts any wider cell that was searched. Griffith's toughness is the stress intensity at which a sharp mode-I crack on this plane releases the lowest work, by anisotropic elasticity in plane strain. It is given as a range over the directions of the crack's front. It leaves out lattice trapping and plastic flow, so a ductile metal's real toughness is far higher. The z axis is the plane's normal, so a slab's upper face is (0 1 -1 2).", "method": "r²SCAN in VASP 6.6.1 (a patched build), on 18 atoms that are 16.9 Å thick, in a cell of 3.17 × 7.53 Å, with about 12.5 Å of vacuum once they're apart. The learned potential PET-MAD ranked 4 cuts of the plane's own cell, and searched the lowest for other forms, in 98 relaxations from shakes and bursts of heat. It searched 3 doubled cells likewise, for reconstructions and stepped cuts, in 264 more. r²SCAN then relaxed the starts that are listed, and every value and structure here is DFT's. No atom was added or removed, and a reconstruction of a longer period would be missed. Proposed forms in which a layer peels off, or a whole dense plane of a clean face slides onto other sites, were left out, since in a metastable crystal they begin another phase. The slab's middle, with 4 of its atoms, was held as in the crystal. The rest was relaxed on 72 k-points, and the energy is on 256 k-points, with Methfessel–Paxton smearing of 0.4 eV and, where its faces differ, a dipole correction. A relaxation had that only if the slab has a gap and its two vacuum levels differ by over 1 eV. The closed cell has the same points in the plane, and its cut was opened by lengthening its third vector, with fewer points along that as it opens, which can move the curve's tail by up to 3% of the work. All values are from plane waves to 600 eV and the PAW dataset Mg. Stresses were corrected for the basis's Pulay stress. The clean cells were run without spin. PBEsol, RPBE and r²SCAN+rVV10 repeated the key energies, and the traction at r²SCAN's peak, as single points on its structures, strained to their own lattices, but for r²SCAN+rVV10, which is on r²SCAN's. The other functionals had the starting moments of r²SCAN's magnetic states, and tried no others. Bader's charges aren't given, since this crystal's density seems to have maxima between its atoms, each of which critic2 gives to one neighbour by chance. Neighbours are listed out to 3.85 Å, or to 1.22 times the nearest one's distance if that is more, and gaps are those on the k-mesh. There is no spin–orbit coupling, zero-point motion or temperature.", "known_errors": "The main method missed its check against published measurements, most of them taken from abstracts or at second hand: Griffith's toughness was off by 64% (1.3 MPa√m) at the median of 12 measured planes of metallic crystals, and too low in 9, as plastic flow adds to the real one, and the order was right in 60% of the pairs whose measurements differ by over 30%. The plane of lowest toughness was one that is seen to cleave most readily in 36 of 47 crystals. In a sample of planes, a finer k-mesh or a thicker slab moved the work by under 1%, but by 3% where a face reconstructs deeply. Single points in a second code, our DFT code, on the same structures gave most works within 2%, and all within about 4%. With dispersion a slab still attracts its images: twice the vacuum raised such functionals' works by up to 0.013 J/m², which is 3% of a layered crystal's. A harder search of the wider cells was then added wherever a wider form competes, except in metallic elements, but such a plane may have a still lower one. The traction is that of the cut of the lowest rigid work, and on the learned potential another cut's peak is over 10% lower in 4% of planes.", "rigid_work_of_separation_J_per_m2": {"r2SCAN": 1.604, "PBEsol": 1.586, "RPBE": 1.309, "r2SCAN+rVV10": 1.774}, "relaxed_work_of_separation_J_per_m2": {"r2SCAN": 1.585, "PBEsol": 1.57, "RPBE": 1.293, "r2SCAN+rVV10": 1.756}, "relaxed_work_of_separation_in_a_wider_cell_J_per_m2": {"r2SCAN": 1.57, "PBEsol": 1.564, "RPBE": 1.285, "r2SCAN+rVV10": 1.748}, "agreement_on_the_lowest_work": "The methods span 0.463 J/m², or 30% of their mean size.", "peak_traction_GPa": {"r2SCAN": 8.51, "PBEsol": 7.62, "RPBE": 6.83, "r2SCAN+rVV10": 8.71}, "agreement_on_the_traction": "The methods span 1.88 GPa, or 24% of their mean size.", "opening_at_the_peak_r2SCAN_ang": 0.8, "Griffith_toughness_r2SCAN_MPa_sqrt_m": [0.308, 0.317], "stiffness_along_the_normal_r2SCAN_GPa": 70, "cut": {"bonds_broken_in_the_cell": "6 Mg–Mg of 3.16 Å, 4 Mg–Mg of 3.17 Å", "outermost_atoms": "1 Mg on both faces", "gap_between_its_atomic_planes_ang": 0.63, "bonds_broken_per_nm2": 41.9, "rigid_work_per_broken_bond_r2SCAN_eV": 0.24}, "perfect_crystal_r2SCAN": {"space_group": "P6_3/mmc (194)", "conventional_cell_to_which_the_indices_refer": {"a_ang": 3.173, "c_ang": 5.145, "gamma": 120.0}, "atoms": [{"element": "Mg", "neighbours_ang": "6 Mg at 3.158, 6 Mg at 3.173"}]}, "rigid_opening_r2SCAN": {"columns": ["opening_ang", "energy_J_per_m2", "traction_GPa"], "rows": ["0 | 0.0 | 0.0", "0.15 | 0.028 | 3.48", "0.3 | 0.099 | 5.87", "0.45 | 0.2 | 7.39", "0.6 | 0.318 | 8.21", "0.8 | 0.487 | 8.51", "1.05 | 0.694 | 7.98", "1.4 | 0.946 | 6.31", "1.9 | 1.199 | 3.94", "2.6 | 1.4 | 2.04", "3.6 | 1.532 | 0.79", "apart | 1.604 | –"]}, "starts_on_the_coarser_mesh_r2SCAN": [{"start": "the rigid cut", "work_J_per_m2": 1.58, "ended": "as the one given"}, {"start": "the rigid cut", "cut": {"bonds_broken_in_the_cell": "6 Mg–Mg of 3.16 Å, 4 Mg–Mg of 3.17 Å", "outermost_atoms": "1 Mg on both faces", "gap_between_its_atomic_planes_ang": 1.25}, "work_J_per_m2": 1.64}, {"start": "the rigid cut", "cut": {"bonds_broken_in_the_cell": "8 Mg–Mg of 3.16 Å, 4 Mg–Mg of 3.17 Å", "outermost_atoms": "1 Mg on both faces", "shape": "the sides interlock by 0.63 Å"}, "work_J_per_m2": 1.84}, {"start": "a shake of the best", "work_J_per_m2": 1.58}, {"start": "the potential's lowest", "cells": 2, "cut": "another, which is stepped", "work_J_per_m2": 1.57, "ended": "as the one given"}], "relaxed_slab_r2SCAN": {"work_function_eV": 3.72, "outermost_atoms_of_either_face": [{"element": "Mg", "depth_ang": 0.0, "moved_outwards_ang": -0.07, "moved_sideways_ang": 0.06, "neighbours_ang": "2 Mg at 3.083, 1 Mg at 3.108, 2 Mg at 3.121, 2 Mg at 3.173"}, {"element": "Mg", "depth_ang": 1.16, "moved_outwards_ang": 0.02, "moved_sideways_ang": 0.01, "neighbours_ang": "2 Mg at 3.083, 2 Mg at 3.150, 3 Mg at 3.173, 2 Mg at 3.200"}, {"element": "Mg", "depth_ang": 1.75, "moved_outwards_ang": 0.05, "moved_sideways_ang": 0.03, "neighbours_ang": "2 Mg at 3.121, 5 Mg at 3.174, 2 Mg at 3.183, 1 Mg at 3.211"}], "structure": {"cell_ang": [[3.173, 0.0, 0.0], [0.0, 7.528, 0.0], [0.0, 0.0, 28.8]], "atoms_ang": ["Mg 0.000 -0.395 6.322", "Mg -1.587 1.978 7.486", "Mg 1.587 -2.433 8.073", "Mg 0.000 -0.029 9.408", "Mg 3.173 -4.438 9.969", "Mg 1.587 -2.034 11.259", "Mg 4.760 -6.459 11.878", "Mg 3.173 -4.050 13.136", "Mg 6.346 -8.483 13.762", "Mg 4.760 -6.056 15.014", "Mg 7.933 -10.489 15.640", "Mg 6.346 -8.081 16.898", "Mg 9.519 -12.505 17.517", "Mg 7.933 -10.102 18.807", "Mg 11.106 -14.510 19.368", "Mg 9.519 -12.106 20.703", "Mg 12.692 -16.517 21.290", "Mg 11.106 -14.144 22.454"]}}, "slab_in_the_wider_cell_r2SCAN": {"cell": "3.17 × 15.06 Å", "sort": "a stepped cut, which shares the atoms otherwise between the sides", "work_function_eV": 3.74, "outermost_atoms_of_either_face": [{"element": "Mg", "depth_ang": 0.0, "neighbours_ang": "2 Mg at 3.085, 1 Mg at 3.097, 2 Mg at 3.111, 2 Mg at 3.173"}, {"element": "Mg", "depth_ang": 1.13, "neighbours_ang": "2 Mg at 3.085, 2 Mg at 3.148, 3 Mg at 3.170, 2 Mg at 3.216"}, {"element": "Mg", "depth_ang": 1.74, "neighbours_ang": "2 Mg at 3.111, 2 Mg at 3.147, 3 Mg at 3.176, 2 Mg at 3.184"}, {"element": "Mg", "depth_ang": 1.77, "neighbours_ang": "2 Mg at 3.095, 3 Mg at 3.159, 3 Mg at 3.170"}], "structure": {"cell_ang": [[3.173, 0.0, 0.0], [0.0, 15.057, 0.0], [0.0, 0.0, 30.7]], "atoms_ang": ["Mg 0.000 -0.394 6.372", "Mg -1.587 5.098 8.139", "Mg -1.587 2.000 7.500", "Mg -3.173 7.475 9.327", "Mg -1.587 -2.427 8.112", "Mg -3.173 3.087 9.993", "Mg -3.173 -0.010 9.445", "Mg -4.760 5.492 11.267", "Mg -3.173 -4.458 9.918", "Mg -4.760 1.074 11.901", "Mg -4.760 -2.057 11.271", "Mg -6.346 3.478 13.136", "Mg -4.760 -6.463 11.827", "Mg -6.346 -0.955 13.762", "Mg -6.346 -4.050 13.136", "Mg -7.933 1.472 15.014", "Mg -6.346 -8.483 13.762", "Mg -7.933 -2.961 15.640", "Mg -7.933 -6.056 15.014", "Mg -9.519 -0.534 16.892", "Mg -7.933 -10.489 15.640", "Mg -9.519 -4.967 17.518", "Mg -9.519 -8.062 16.892", "Mg -11.106 -2.555 18.826", "Mg -9.519 -12.495 17.518", "Mg -11.106 -6.961 19.383", "Mg -11.106 -10.092 18.753", "Mg -12.692 -4.559 20.736", "Mg -11.106 -14.509 19.387", "Mg -12.692 -9.007 21.208", "Mg -12.692 -12.104 20.661", "Mg -14.279 -6.590 22.542", "Mg -12.692 -16.492 21.326", "Mg -14.279 -11.017 23.154", "Mg -14.279 -14.115 22.515", "Mg -15.865 -8.623 24.282"]}}, "run_times": ["r²SCAN relaxation of the crystal, in VASP (2 atoms): 332 s on 16 vCPUs (Intel Xeon).", "a search of cuts and their faces on the learned potential PET-MAD (18 atoms): 169 s on 16 vCPUs (AMD EPYC).", "r²SCAN relaxation of a slab, in VASP, 3 runs (18 atoms): 192 to 868 s each on 16 vCPUs (AMD EPYC, Intel Xeon).", "r²SCAN relaxation of a slab, from a shake, in VASP (18 atoms): 328 s on 16 vCPUs (Intel Xeon).", "r²SCAN single point of a slab, in VASP, 5 runs (18 atoms): 100 to 464 s each on 16 vCPUs (AMD EPYC).", "r²SCAN single point of the closed cell, in VASP (18 atoms): 979 s on 16 vCPUs (AMD EPYC).", "r²SCAN single point of a partly opened cut, in VASP, 10 runs (18 atoms): 496 to 1,010 s each on 16 vCPUs (AMD EPYC, Intel Xeon).", "PBEsol relaxation of the crystal, in VASP (2 atoms): 34 s on 16 vCPUs (AMD EPYC).", "PBEsol single point of the closed cell, in VASP (18 atoms): 218 s on 16 vCPUs (Intel Xeon).", "PBEsol single point of a slab, in VASP, 2 runs (18 atoms): 256 to 278 s each on 16 vCPUs (AMD EPYC).", "PBEsol single point of a partly opened cut, in VASP (18 atoms): 386 s on 16 vCPUs (AMD EPYC).", "RPBE relaxation of the crystal, in VASP (2 atoms): 51 s on 16 vCPUs (AMD EPYC).", "RPBE single point of the closed cell, in VASP (18 atoms): 349 s on 16 vCPUs (Intel Xeon).", "RPBE single point of a slab, in VASP, 2 runs (18 atoms): 220 to 280 s each on 16 vCPUs (AMD EPYC).", "RPBE single point of a partly opened cut, in VASP (18 atoms): 351 s on 16 vCPUs (AMD EPYC).", "r²SCAN+rVV10 single point of the closed cell, in VASP (18 atoms): 802 s on 16 vCPUs (AMD EPYC).", "r²SCAN+rVV10 single point of a slab, in VASP, 2 runs (18 atoms): 605 to 666 s each on 16 vCPUs (AMD EPYC).", "r²SCAN+rVV10 single point of a partly opened cut, in VASP (18 atoms): 774 s on 16 vCPUs (Intel Xeon).", "a search of faces in a wider cell on the learned potential PET-MAD, 3 runs (36 atoms): 177 to 254 s each on 16 vCPUs (AMD EPYC).", "r²SCAN relaxation of a slab, in VASP, 2 runs (36 atoms): 319 to 539 s each on 32 vCPUs (AMD EPYC, Intel Xeon).", "r²SCAN single point of a slab, in VASP, 2 runs (36 atoms): 874 to 904 s each on 32 vCPUs (AMD EPYC).", "PBEsol single point of a slab, in VASP, 2 runs (36 atoms): 401 to 722 s each on 32 vCPUs (AMD EPYC).", "RPBE single point of a slab, in VASP, 2 runs (36 atoms): 396 to 600 s each on 32 vCPUs (AMD EPYC).", "r²SCAN+rVV10 single point of a slab, in VASP, 2 runs (36 atoms): 820 to 936 s each on 32 vCPUs (AMD EPYC).", "r²SCAN phonons and stiffness of the unstrained crystal, in VASP (36 atoms): 1,372 s on 32 vCPUs (AMD EPYC)."]}